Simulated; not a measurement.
{"film": "amorphous In–Ga–Zn oxide (In:Ga:Zn = 1:3:2)", "defect": "an oxygen vacancy", "method": "Plane-wave PAW DFT in VASP 6.6.1, with the potentials In_d, Ga_d_GW, Zn, O and H, at 450 eV, in a periodic amorphous cell of about 72 metal atoms, made self-consistent at the one k-point (¼, ¼, ¼). Each run begins with a rough one in PBEsol, which in a charged cell gives a BRMIX warning, as it starts from neutral atoms. Every run is a single point at a structure that r²SCAN relaxed in our DFT code, in a cell that a learned potential had quenched. A defect's structure is a minimum from a search about one site. It needn't be the lowest there, nor its charge the stable one. The cell has one defect for about 100 O, and a uniform background cancels any charge. Its O are matched to the perfect film's by the least movement, which also names any vacant site, and a distance from the defect is from the nearest of that site and its H. The O K edge is the absorption of X-rays by one O's 1s electron, in the dipole approximation, as the mean of three polarisations. The cell is made self-consistent, without spin, with a whole 1s electron or half of one taken from that O and from the cell, in the meta-GGA r²SCAN or LAK. With that density held, the empty levels are found at four special k-points. A line's energy is its level, plus the cost in total energy of the whole hole in the same functional, plus one constant for each method, which puts crystalline ZnO's highest peak at 537.6 eV, the median of seven published spectra, which span 1.1 eV. Lines are Gaussians, 1 eV wide at half height, and there are no vibrations or excitations of a second electron. Everything is for 528 to 548 eV. The edge is where the cross-section first reaches 0.25 Mb, the mean energy is weighted by it, and a peak is a maximum that stands out by 3% of the highest. An initial-state shift is the depth of r²SCAN's 1s level with no hole, less the mean in the perfect cell. For that, the levels of the half of the atoms that lie furthest from the defect are aligned with the perfect cell's. The O is the hydroxyl's, or at a vacancy the one within 4 Å whose level the vacancy changes most, up or down. It's compared with the O at the same site of the perfect film. A film's spectrum would be the mean over all its O. The initial-state shifts aren't corrected for the charged defect's periodic images or background. In, Ga and Zn count as bonded to O within 2.65, 2.35 and 2.5 Å, and to H within 2.45, 2.2 and 2.25, and H to O within 1.3.", "film's_making": "The film is modelled by 8 cubic, periodic and stoichiometric cells of 168 atoms, with no surface and no hydrogen of their own. A learned potential cooled each from a melt, at 10 K/ps from 1,900 to 700 K, at no pressure. r²SCAN relaxed the cells to zero pressure, though a cube keeps a shear stress of about 1 GPa, and aged them: it put a vacancy (neutral, and +2) or a proton at each O, or a hydride beside each metal atom, relaxed, undid that and relaxed again, and kept any form that was over 0.04 eV lower with no O–O or metal–metal bond. A wider search can still find lower ones. A sputtered or ALD film isn't made so, and its structure may differ.", "known_errors": "At three sites in r²SCAN with a whole hole, a 3×3×3 mesh in place of the four k-points changed the cross-section by 1% on average, and moved the edge and peaks by at most 0.1 eV, though a faint peak can come or go. No larger cell was tried, and no second code has repeated a spectrum.", "lab_check": "Six measured peaks of crystalline β-Ga₂O₃, In₂O₃ and Mg(OH)₂ were compared with our nearest ones. On the scale that we had fixed beforehand, from the highest peaks of ZnO and MgO, r²SCAN's with a whole hole were 1.0 eV off on average, or 30% of the peaks' spacing, which misses our bar of 15%. That matched different peaks of MgO, so after seeing the spectra we set the scale here on ZnO alone. On it the miss is 0.5 eV (15%) with a whole hole in either functional, which is no fresh test. Half a hole does as well on the oxides, but gives no separate first peak in the hydroxide. The heights weren't checked, and we found no measured spectrum of a film like these or of a defect.", "series": "O K edges: oxygen vacancies in amorphous In–Ga–Zn oxide (In:Ga:Zn = 1:3:2)", "cell": {"name": "cell 1, site 112", "atoms_with_no_defect": "In12 Ga36 Zn24 O96", "side_Å": 12.82, "film's_density_g/cm³": 5.48}, "charge": "+2", "metals_about_the_vacant_site_in_the_perfect_film": "Ga2Zn", "atoms_within_4_Å_of_the_defect_or_described_below,_by_their_numbers_in_this_cell,_xyz_in_Å": "the vacant site: 0.00 0.00 0.00; Ga 28: -0.87 0.05 2.14; Zn 68: 2.01 -1.80 -0.07; O 162: 0.87 -0.24 2.55; O 112: 0.44 -2.90 0.01; O 95: 2.42 -0.74 -1.57; O 88: -1.69 -1.55 1.96; O 73: -0.65 2.87 -0.97; O 146: -0.38 0.90 -3.00; Ga 26: -1.64 1.79 -2.03; O 92: -2.07 -2.04 -1.35; O 158: -1.68 1.63 2.20; Ga 22: -0.53 -3.02 -1.56; Zn 70: -1.77 2.93 0.67; O 74: -2.96 1.75 -0.81; Zn 51: -2.86 -2.16 0.45; Ga 44: -0.46 -0.76 -3.74; Ga 38: 0.80 3.79 -0.40; O 147: 0.31 -2.36 -3.13", "about_this_form": ["The perfect film here is a lower form of the cell, to which the search for this defect led."], "O": "atom 162", "is": "the most changed O within 4 Å", "neighbours_(and_how_many_O_each_metal_has)": "Ga at 1.81 Å (3 O), Ga at 1.90 Å (4 O), Zn at 2.09 Å (4 O)", "from_the_defect_Å": 2.7, "in_the_perfect_film": "Ga at 1.85 Å (4 O), Ga at 1.87 Å (4 O), Zn at 2.02 Å (4 O)", "moved_from_there_Å": 0.09, "initial-state_shift_in_r²SCAN_eV": 0.51, "of_which_the_change_from_the_perfect_film_eV": 0.49, "absorption_in_the_perfect_film": {"cross-section_in_Mb_at_every_0.5_eV_from_528_eV": {"r²SCAN, whole hole": "0.00 0.00 0.00 0.00 0.00 0.00 0.01 0.03 0.07 0.18 0.35 0.56 0.85 1.16 1.42 1.46 1.18 0.98 0.90 0.82 0.76 0.68 0.54 0.48 0.52 0.49 0.41 0.37 0.34 0.31 0.32 0.38 0.41 0.38 0.33 0.29 0.28 0.28 0.29 0.30 0.32", "r²SCAN, half a hole": "0.00 0.00 0.00 0.00 0.00 0.01 0.02 0.05 0.10 0.19 0.28 0.40 0.56 0.79 1.21 1.51 1.43 1.28 1.16 1.10 1.07 0.94 0.76 0.73 0.75 0.67 0.57 0.49 0.43 0.41 0.44 0.49 0.49 0.45 0.39 0.34 0.32 0.32 0.33 0.35 0.36", "LAK, whole hole": "0.00 0.00 0.00 0.00 0.00 0.00 0.01 0.03 0.08 0.19 0.37 0.60 0.89 1.18 1.40 1.40 1.12 0.94 0.86 0.78 0.71 0.63 0.51 0.46 0.50 0.47 0.40 0.36 0.33 0.30 0.32 0.38 0.40 0.37 0.33 0.29 0.28 0.28 0.29 0.30 0.32"}, "peaks_in_eV_(and_Mb)": {"r²SCAN, whole hole": "535.3 (1.50), 543.9 (0.41)", "r²SCAN, half a hole": "535.6 (1.52), 543.8 (0.49)", "LAK, whole hole": "535.2 (1.45), 543.9 (0.40)"}, "edge_eV": {"r²SCAN, whole hole": 532.73, "r²SCAN, half a hole": 532.84, "LAK, whole hole": 532.68}, "mean_energy_eV": {"r²SCAN, whole hole": 538.42, "r²SCAN, half a hole": 538.84, "LAK, whole hole": 538.38}}, "absorption_with_the_defect": {"cross-section_in_Mb_at_every_0.5_eV_from_528_eV": {"r²SCAN, whole hole": "0.00 0.00 0.00 0.00 0.00 0.01 0.08 0.26 0.34 0.35 0.55 0.88 1.03 1.02 1.07 1.08 0.89 0.77 0.80 0.79 0.72 0.69 0.63 0.56 0.50 0.45 0.38 0.33 0.33 0.31 0.29 0.30 0.34 0.37 0.38 0.37 0.34 0.34 0.33 0.30 0.30", "r²SCAN, half a hole": "0.00 0.00 0.00 0.00 0.00 0.01 0.06 0.18 0.33 0.43 0.52 0.70 0.83 0.89 1.02 1.20 1.16 1.11 1.07 0.98 0.93 0.89 0.85 0.78 0.70 0.61 0.52 0.48 0.44 0.38 0.35 0.38 0.41 0.43 0.43 0.41 0.41 0.39 0.34 0.33 0.35", "LAK, whole hole": "0.00 0.00 0.00 0.00 0.00 0.03 0.16 0.31 0.28 0.35 0.62 0.86 0.93 0.97 1.07 1.08 0.89 0.78 0.80 0.76 0.66 0.61 0.57 0.53 0.48 0.44 0.37 0.33 0.33 0.31 0.29 0.30 0.35 0.38 0.39 0.36 0.32 0.32 0.31 0.29 0.30"}, "peaks_in_eV_(and_Mb)": {"r²SCAN, whole hole": "535.3 (1.10), 537.2 (0.81), 545.1 (0.38)", "r²SCAN, half a hole": "535.6 (1.21), 544.8 (0.44)", "LAK, whole hole": "531.6 (0.32), 535.3 (1.10), 545.0 (0.39)"}, "edge_eV": {"r²SCAN, whole hole": 531.46, "r²SCAN, half a hole": 531.72, "LAK, whole hole": 531.23}, "mean_energy_eV": {"r²SCAN, whole hole": 538.24, "r²SCAN, half a hole": 538.58, "LAK, whole hole": 538.18}}, "change_from_the_perfect_film_eV": {"edge": {"r²SCAN, whole hole": -1.27, "r²SCAN, half a hole": -1.12, "LAK, whole hole": -1.45}, "mean energy": {"r²SCAN, whole hole": -0.18, "r²SCAN, half a hole": -0.27, "LAK, whole hole": -0.21}}, "run_times": ["r²SCAN ground state, with core levels and field gradients, in VASP, 2 runs (167 to 168 atoms): 745 to 902 s each on 16 vCPUs (AMD EPYC).", "r²SCAN single point with a core hole, and its absorption at that density, in VASP, 2 runs (167 to 168 atoms): 2,545 to 2,932 s each on 16 vCPUs (AMD EPYC, Intel Xeon).", "r²SCAN single point with half a core hole, and its absorption at that density, in VASP, 2 runs (167 to 168 atoms): 2,074 to 2,377 s each on 16 vCPUs (AMD EPYC, Intel Xeon).", "LAK single point with a core hole, and its absorption at that density, in VASP, 2 runs (167 to 168 atoms): 1,867 to 2,130 s each on 16 vCPUs (AMD EPYC, Intel Xeon).", "LAK ground state, with core levels and field gradients, in VASP, 2 runs (167 to 168 atoms): 726 to 1,199 s each on 16 vCPUs (AMD EPYC)."]}